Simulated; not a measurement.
{"formula": "HfFe6Ge6", "space_group": "Immm", "property": "magnetic ground state among collinear orders", "method": {"name": "r²SCAN", "program": "dft", "known_error": "On metals of V to Ni other than oxides and halides in our tests, it told rightly whether a magnet has a net moment or is an antiferromagnet in 82 of 96, made strong magnets' net moments 14% too large on average, and gave moments to 13 of 22 that have no magnetic order. Its competing phases and elements may have used any of our builds. Put on one zero, their energies agreed within 0.13 meV per atom in nine of ten, but about one magnetic run in fifty ended in another state."}, "notes": ["The moments are spins alone, and a site's is that within a sphere whose radius is about 0.4 of its atom's shortest bond.", "A label such as Fe1 counts that element's sites, in the structure's order.", "The values with spin–orbit coupling rest on a further run, with no atom moved and the spins started along c. All the others leave it out.", "r²SCAN puts the magnetic metals Cr, Fe and Co too low in energy beside many of their compounds, so one that has been made can seem unstable, most of all where that element is among its competing phases.", "Plain r²SCAN's moments in the antiferromagnetic metals that we tested were about right where the measured ones are large, but 1 to 2 μB too high where those are about 2 μB or less. Plain r²SCAN also gives moments, small or large, to many metals that have no magnetic order."], "caution": "Some of these results are doubtful; see the notes after them.", "values": {"magnetic_order": "antiferromagnetic", "kind_of_order_is_decided_in_this_method": true, "net_moment_μB_per_formula_unit": 0.0, "site_moments_μB": {"Fe1": [2.51, -2.51], "Fe2": [2.5, -2.5]}, "with_spin_orbit": {"sizes_of_spin_moments_μB": {"Fe": 2.5}}, "without_it_on_the_same_k_points": {"sizes_of_spin_moments_μB": {"Fe": 2.51}}, "list_of_orders": [{"order": "the ground state's order (spins opposed in none of the Fe1–Fe2 pairs at 2.53 Å, all of the Fe1–Fe1 pairs at 4.00 Å and none of the Fe2–Fe2 pairs at 4.38 Å)", "energy_meV_per_magnetic_atom": -6.9}, {"order": "parallel spins", "energy_meV_per_magnetic_atom": 0}, {"order": "spins opposed in half of the Fe1–Fe2 pairs at 2.53 Å, none of the Fe1–Fe1 pairs at 4.00 Å and all of the Fe2–Fe2 pairs at 4.38 Å", "energy_meV_per_magnetic_atom": 121}, {"order": "spins opposed in all of the Fe1–Fe2 pairs at 2.53 Å, all of the Fe1–Fe1 pairs at 4.00 Å and none of the Fe2–Fe2 pairs at 4.38 Å", "energy_meV_per_magnetic_atom": 198}]}, "structure": {"cell": {"a": 5.071, "b": 8.08, "c": 8.775}, "sites": [["Hf", "2a", 0, 0, 0], ["Fe", "4h", 0, 0.2456, 0.5], ["Fe", "8k", 0.25, 0.25, 0.25], ["Ge", "4g", 0, 0.3411, 0], ["Ge", "4i", 0, 0, 0.3299], ["Ge", "4j", 0.5, 0, 0.1614]], "relaxed_in": "r²SCAN", "starting_structure": "a calculated one from the Alexandria database"}, "ground_state": {"method": "r²SCAN", "program": "dft", "energy_above_hull_meV_per_atom": 17}, "notes_on_the_results": {"notes": ["By their coarse meshes of k-points, the list's energies can be several meV off.", "The crystal lies 17 meV per atom above another structure of this formula, a measured one (COD 1008889) in space group P6/mmm.", "Spins are parallel out to 2.54 Å, and opposed in all of the Fe1–Fe1 pairs at 3.97 Å and in all of the Fe2–Fe2 pairs at 4.04 Å. The spins form alternating (010) layers, 4.0 Å apart.", "This is the lowest state found from 20 collinear starts. The list's distances and energies, per Fe, are from rougher runs with fewer k-points, on the structure relaxed from parallel spins. With the two compared states relaxed and with the full k-points, this state lies 11.2 meV per Fe below parallel spins. The list leaves out further states, from +122 up."]}}